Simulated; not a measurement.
{"formula": "Sr3In2P4", "space_group": "Pnnm", "property": "electronic permittivity and Born charges", "method": {"name": "HSE06 perturbation theory, with the ions held, on the structure from r²SCAN+rVV10", "program": "dft", "known_error": "In our tests of HSE06 on 19 crystals without moments, the electronic permittivity was typically 2% from the measured one, and at worst 35% too low."}, "notes": ["The structure's stability wasn't tested in HSE06."], "caution": "Some of these results are doubtful; see the notes after them.", "structure": {"cell": {"a": 6.849, "b": 16.289, "c": 4.297}, "sites": [["Sr", "2a", 0, 0, 0], ["Sr", "4g", 0.2883, 0.1985, 0], ["In", "4g", 0.1341, 0.4146, 0], ["P", "4g", 0.2388, 0.5676, 0], ["P", "4g", 0.2453, 0.8339, 0]], "relaxed_in": "r²SCAN+rVV10", "starting_structure": "a calculated one from the Materials Project"}, "values": {"electronic_permittivity": null, "refractive_index": null, "principal_refractive_indices": null, "birefringence": null, "reflectance_below_the_gap": null, "electronic_polarisability_Å3_per_formula_unit": null, "electronic_permittivity_tensor": null, "born_charges_e": null}, "ground_state": {"method": "r²SCAN+rVV10", "program": "dft", "energy_above_hull_meV_per_atom": 0, "magnetic_order": "none"}, "notes_on_the_results": {"notes": ["The numbers that follow are only as calculated, and are too unsure to count as results. The response to a field didn't converge with the k-points of our usual mesh, and no finer one was run.", "Electronic permittivity ε∞, with the ions held: 7.33 along a, 7.80 along b and 8.11 along c, with a mean of 7.75. Well below the gap and above the vibrations, the mean gives a refractive index of 2.783, and the birefringence is 0.140.", "Born charges in e, as means over directions: Sr1 +2.20 (principal values +1.50, +2.14 and +2.94), Sr2 +2.50 (principal values +1.94, +2.30 and +3.26), In +2.38 (principal values +1.85, +2.47 and +2.83), P1 −2.87 (principal values −3.20, −2.89 and −2.51), P2 −3.11 (principal values −3.69, −3.16 and −2.49).", "Where the gap without exact exchange is narrow or closed, as it is here, HSE06's electronic permittivity can be far off.", "The remaining notes are on the crystal's structure and ground state.", "Learned potentials relaxed some other structures of this formula and put them higher, and DFT didn't calculate them, so one may still be lower.", "At its size, the gap in r²SCAN+rVV10 is typically 20 to 40% too narrow, by our tests, and can be under half the real one."]}, "run_times": {"this_property": ["HSE06 single point (18 atoms, 16 k-points): 26 s on 16 vCPUs (AMD EPYC).", "HSE06 DFPT permittivity and Born charges with their ground state (18 atoms, 16 k-points): 16 min on 32 vCPUs (AMD EPYC).", "Together these used 8.7 vCPU-hours."]}}